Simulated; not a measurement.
{"formula": "La2Pt4AlGe3", "space_group": "P-4m2", "property": "relaxed structure and formation energy", "method": {"name": "r²SCAN", "program": "our DFT code", "known_error": "On alloys and other crystals with few anions or none in our tests, it missed measured formation enthalpies by 0.05 eV per atom and volumes by 1.5% on average. Its competing phases and elements may have used any of our builds. Put on one zero, their energies agreed within 0.13 meV per atom in nine of ten, but about one magnetic run in fifty ended in another state."}, "notes": ["A learned potential took the relaxation's first steps, and DFT finished it. No distortion of lower symmetry was looked for, except any that an order of spins or orbitals brings, so the crystal may be unstable against one.", "The values with spin–orbit coupling rest on a further run, with no atom moved. All the others leave it out. In our tests on six compounds, our DFT code and VASP differed by 0.01 eV per atom on average in the coupling's effect on the formation energy.", "The hull is built from a list of measured and predicted phases of these elements, in the same method. Most of those were relaxed by a learned potential and then loosely by DFT, which in a few left the potential's cell as it was.", "In our tests the cohesive energies of 22 transition metals missed by 0.4 eV per atom on average, and a compound carries its elements' errors in proportion.", "The states at the Fermi level are averaged over about 0.1 eV.", "A label such as Pt1 counts that element's sites, in the structure's order.", "The formation energy is relative to double hcp La, fcc Pt, fcc Al and diamond Ge.", "Our list of phases has no other structure of this formula, so none was compared."], "values": {"formation_energy_eV_per_atom": -1.087, "energy_above_hull_meV_per_atom": 19, "cohesive_energy_eV_per_atom": 5.67, "band_gap_eV": 0.0, "states_at_fermi_level_per_eV_per_atom": 0.52, "unenhanced_sommerfeld_coefficient_mJ_per_K2_per_mol_of_atoms": 1.24, "density_g_per_cm3": 11.14, "volume_Å3_per_atom": 19.42, "magnetic_order": "none", "formation_energy_with_spin_orbit_eV_per_atom": -1.071, "band_gap_with_spin_orbit_eV": 0.0, "states_at_fermi_level_with_spin_orbit_per_eV_per_atom": 0.52, "dimensions_of_bonding": 3, "is_polar": false, "nearest_neighbours_Å": {"Pt–Ge": 2.49, "Pt–Al": 2.54, "La–Ge": 3.33}, "neighbours": {"La": "6 Ge (4 at 3.33 and 2 at 3.35 Å), 8 Pt (4 at 3.33 and 4 at 3.36 Å) and 2 Al at 3.35 Å [1 more Ge at 3.87 Å]", "Pt1 and Pt2": "4 Ge at 2.55 Å, 4 Pt at 3.08 Å and 4 La at 3.36 Å", "Pt3": "3 Ge (1 at 2.49 and 2 at 2.54 Å), 2 Al at 2.54 Å and 4 La at 3.33 Å", "Al": "4 Pt at 2.54 Å, 4 Ge at 3.08 Å and 4 La at 3.35 Å", "Ge1": "4 Pt at 2.54 Å, 4 Al at 3.08 Å and 4 La at 3.35 Å", "Ge2": "5 Pt (1 at 2.49 and 4 at 2.55 Å) and 4 La at 3.33 Å [1 more La at 3.87 Å]"}, "lowest_mixture_of_other_formulas": [{"formula": "LaPt2Ge2", "space_group": "P2_1/c", "share_of_atoms": 0.5, "formation_energy_eV_per_atom": -1.045, "structure_is_from": "the Materials Project"}, {"formula": "LaPtGe", "space_group": "I4_1md", "share_of_atoms": 0.3, "formation_energy_eV_per_atom": -1.206, "structure_is_from": "the Materials Project"}, {"formula": "PtAl", "space_group": "P2_13", "share_of_atoms": 0.2, "formation_energy_eV_per_atom": -1.11, "structure_is_from": "the Materials Project"}], "energy_above_that_mixture_meV_per_atom": 19}, "structure": {"cell": {"a": 4.362, "c": 10.206}, "sites": [["La", "2g", 0, 0.5, 0.2506], ["Pt", "1a", 0, 0, 0], ["Pt", "1b", 0.5, 0.5, 0], ["Pt", "2g", 0, 0.5, 0.6268], ["Al", "1c", 0.5, 0.5, 0.5], ["Ge", "1d", 0, 0, 0.5], ["Ge", "2g", 0, 0.5, 0.871]], "relaxed_in": "r²SCAN", "before_relaxation": {"source": "a calculated one from the Alexandria database", "space_group": "P-4m2", "cell": {"a": 4.405, "c": 10.187}, "sites": [["La", "2g", 0, 0.5, 0.251], ["Pt", "1a", 0, 0, 0], ["Pt", "1b", 0.5, 0.5, 0], ["Pt", "2g", 0, 0.5, 0.6267], ["Al", "1c", 0.5, 0.5, 0.5], ["Ge", "1d", 0, 0, 0.5], ["Ge", "2g", 0, 0.5, 0.8718]]}}, "notes_on_the_results": {"notes": ["No lower state came from starting with parallel or opposed spins."]}, "run_times": {"relaxation_and_ground_state": ["The learned potential PET-MAD, first guess at the structure, which DFT may not use (10 atoms): 9 s on 4 vCPUs (AMD EPYC).", "Our DFT code, r²SCAN single point, 9 runs (10 atoms): from 11 s (192 k-points, light settings) to 25 s (192 k-points, spin-polarised, light settings) on 4 vCPUs (AMD EPYC), summing to 2.9 min.", "Our DFT code, r²SCAN single point, 3 runs (20 atoms, spin-polarised, light settings): from 13 s (98 k-points) to 33 s (128 k-points) on 16 vCPUs (AMD EPYC), summing to 68 s.", "Our DFT code, r²SCAN relaxation (10 atoms, 196 k-points, 5 steps): 31 s on 4 vCPUs (AMD EPYC).", "Our DFT code, r²SCAN single point with band energies (10 atoms, 256 k-points, bands at 115 k-points): 15 s on 16 vCPUs (AMD EPYC).", "Our DFT code, r²SCAN single point with density of states (10 atoms, 147 k-points, 1,176-point k-mesh for the density of states): 12 s on 16 vCPUs (AMD EPYC).", "Our DFT code, r²SCAN+SOC single point with density of states (10 atoms, 147 k-points, 1,176-point k-mesh for the density of states): 39 s on 16 vCPUs (AMD EPYC).", "Together these used 50 vCPU-minutes."]}}